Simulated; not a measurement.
{"formula": "ScTa4S8", "space_group": "P6_3/mmc", "property": "optical response and colour of a metal", "method": {"name": "r²SCAN", "program": "dft", "known_error": "In our tests on 21 metals, its reflectance near 633 nm missed the measured one by 4 percentage points in the median, but by 19 to 28 in copper, TiN and AuAl₂, and in an earlier test by 38 in VN."}, "notes": ["The spectrum is that of independent particles, without local fields or spin–orbit coupling. The free electrons' damping isn't calculated, but taken as 0.1 eV. The transitions between bands are smeared by 0.1 eV, and their lifetimes, which would smooth peaks and dips, are left out.", "A reflectance is a flat surface's at normal incidence, and the colour is that of its mirror reflection in daylight. They and ε are means over polarisations. The film is free-standing and has that mean ε, and the sunlight is AM1.5G. The sphere is far smaller than the wavelength, and a value for a range is a mean over photon energy. The dip is the lowest clear local minimum from 390 to 750 nm, and its place is only rough.", "The lowest plasmon is taken as the first energy at which ε₁ rises through zero with an ε₂ under 2, or under 5 if that zero is sharp. The strongest peak of energy loss can lie far higher. Over 8 eV ε₁ often grazes zero, so the plasmon can be many eV wide, and another zero could have counted. Its energy hasn't been tested against measurement."], "values": {"unscreened_plasma_energy_of_free_electrons_eV": 2.14, "least_unscreened_plasma_energy_over_polarisations_eV": 1.21, "polarisation_of_plasmon_and_onset": "across c", "lowest_plasmon_eV": 21.28, "interband_onset_eV": null, "reflectance_percent": {"450 nm": 33, "550 nm": 31, "633 nm": 37, "650 nm": 36}, "permittivity_at_633_nm": {"ε1": 12, "ε2": 8.7}, "dip_in_reflectance": {"wavelength_nm": 540, "reflectance_percent": 31}, "interband_ε2": {"0.5 eV": 3.2, "0.75 eV": 1.8, "1 eV": 1.4, "1.25 eV": 1.6, "1.5 eV": 2.8, "2 eV": 9.0, "3 eV": 7.6, "5 eV": 8.3}, "colour_CIELAB": {"L*": 64, "a*": 5, "b*": 0, "C*": 5}, "sunlight_absorbed_by_an_opaque_piece_percent": 68, "daylight_through_a_10_nm_film_percent": 46, "width_of_hyperbolic_range_eV": 0.21, "absorption_of_a_small_sphere_in_water_um2_per_um3": {"400 to 700 nm": 8.5, "700 to 1350 nm": 1.9}, "mean_interband_ε2_from_800_to_2500_nm": 1.9}, "structure": {"cell": {"a": 6.668, "c": 12.943}, "sites": [["Sc", "2a", 0, 0, 0], ["Ta", "2b", 0, 0, 0.25], ["Ta", "6h", 0.4943, 0.9886, 0.25], ["S", "4f", "1/3", "2/3", 0.1273], ["S", "12k", 0.1681, 0.3362, 0.6297]], "relaxed_in": "r²SCAN", "starting_structure": "a guess, made by putting other elements into another crystal's structure, and relaxing or resizing it with learned potentials"}, "ground_state": {"method": "r²SCAN", "program": "dft", "energy_above_hull_meV_per_atom": 0, "magnetic_order": "none"}, "notes_on_the_results": {"notes": ["The free electrons' plasma energy is 2.14 eV (2.5 across c and 1.2 along c). The plasmon is given for light polarised across c, where the crystal conducts best. That polarisation's ε₁ first rises through zero at 0.76 eV, but with an ε₂ of 3.0 that is too damped to count as a plasmon. With such a loss a zero counts only if its width is under a fifth of its energy, and this one's width is 0.20 eV, which depends on the assumed damping. The lowest zero that is sharp, or has little loss, is the plasmon at 21.28 eV.", "Up to 8 eV, the mean ε₂ of the transitions between bands has local peaks of 9.1 at 2.0 eV, 8.3 at 3.2 eV, 8.3 at 4.3 eV and 9.5 at 5.9 eV. For light polarised across c, the ε₂ of the transitions between bands is already over 1 at 0.3 eV, the lowest energy that is looked at, so no onset is given. But it falls under 1 higher up. Counting only energies below 5 eV, it stays there longest from 0.89 eV, and that stretch ends at 1.24 eV. A clear window, in which it stays under 1 just above the plasmon, is looked for only where the plasmon lies under 5 eV.", "At 633 nm, depending on the polarisation, it reflects 39% across c and 31% along c, a contrast of 8 points.", "Between 0.5 and 5 eV, a small sphere of it in water absorbs with its most prominent peak at 0.69 eV, where its cross-section for each volume is 12 μm² per μm³ and ε is −2.4 + 3.9i for the polarisation that absorbs most. By 5 eV that cross-section has risen further, to 25. The sphere's plasmon needs ε₁ near −3.5 and a small ε₂.", "From 0.42 eV to 0.63 eV the crystal is hyperbolic: ε₁ is negative for one polarisation and positive for another, and in both larger in size than ε₂. The loss matters least at 0.48 eV, where ε is −16 + 9.5i across c and 5.6 + 3.3i along c. Its lower end is set by the positive ε₁, and just beyond it ε is 3.8 + 3.9i along c. Its upper end is set by the negative ε₁, and just beyond it ε is −4.6 + 4.7i across c."]}, "run_times": {"this_property": ["r²SCAN single point with independent-particle optics (26 atoms, 196 k-points, 306 bands, k·p interpolation between the k-points): 70 s on 16 vCPUs (AMD EPYC)."]}}